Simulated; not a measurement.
{"formula": "CuN2F2", "space_group": "C2/m", "property": "altermagnetism and spin splitting", "method": {"name": "r²SCAN+rVV10", "program": "dft", "known_error": "Its classing of a given order agreed with a second analysis for all 137 antiferromagnets in our tests, so it is as sure as the calculated order and structure."}, "notes": ["These values belong to the calculated collinear order, which may well not be the real one, and another order would have others.", "In the calculated order, spins are opposed in half of the Cu–Cu pairs at 2.94 Å and in 1/4 at 3.42 Å. The real crystal's pattern can be another.", "The remaining notes are on the crystal's structure and ground state.", "Without a U, the gap in r²SCAN+rVV10 of a compound with moments on an open d shell can be several times too narrow.", "r²SCAN+rVV10 can choose the wrong magnetic order, or give one to a crystal that really has none."], "values": {"is_altermagnet": false, "largest_spin_moment_within_a_sphere_μB": 0.76}, "structure": {"cell": {"a": 6.167, "b": 2.944, "c": 7.69, "beta": 101.22}, "sites": [["Cu", "2a", 0, 0, 0], ["N", "4i", 0.0214, 0, 0.4343], ["F", "4i", 0.3351, 0, 0.8794]], "relaxed_in": "r²SCAN+rVV10", "starting_structure": "a calculated one from the Alexandria database"}, "ground_state": {"method": "r²SCAN+rVV10", "program": "dft", "energy_above_hull_meV_per_atom": 73, "magnetic_order": "antiferromagnetic"}, "notes_on_the_results": {"notes": ["It isn't an altermagnet, since a translation takes one spin's atoms to the other's, which makes the two spins' bands the same at every k-point. None of the orders that were searched is one."]}}